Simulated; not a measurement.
{"formula": "CaIrIn3", "space_group": "Pnma", "property": "electric field gradients and quadrupole couplings", "method": {"name": "r²SCAN", "program": "dft", "known_error": "These runs use's own PAW data, which differ from the ground state's."}, "notes": ["The gradients are for atoms at rest. Vzz is the tensor's principal value of largest size. A coupling is the size of eQVzz/h, for the isotope's tabulated quadrupole moment Q (Stone, IAEA, INDC(NDS)-0833, 2021). A site's number counts its element's sites in the structure's order.", "Spin–orbit coupling is left out, which can move the gradients at and beside Ir and In. In our tests it moved some heavy elements' by next to nothing, and Bi's in Bi₂Se₃ by over half."], "caution": "Some of these results are doubtful; see the notes after them.", "structure": {"cell": {"a": 9.083, "b": 4.397, "c": 11.777}, "sites": [["Ca", "4c", 0.2025, 0.25, 0.0009], ["Ir", "4c", 0.1194, 0.25, 0.643], ["In", "4c", 0.0563, 0.25, 0.4165], ["In", "4c", 0.348, 0.25, 0.2882], ["In", "4c", 0.4005, 0.25, 0.7045]], "relaxed_in": "r²SCAN", "starting_structure": "a calculated one from the Alexandria database"}, "values": {"sites": {"Ca": {"Vzz_1e21_V_per_m2": 2.25, "asymmetry": 0.63, "isotope": "43Ca", "quadrupole_coupling_size_MHz": 2.22, "highest_NQR_line_MHz": 0.456}, "Ir": {"Vzz_1e21_V_per_m2": -4.93, "asymmetry": 0.67, "Vzz_axis": "at 20° to its shortest bond (to In)", "isotope": "191Ir", "quadrupole_coupling_size_MHz": 97.3, "highest_NQR_line_MHz": 52.2}, "In1": {"Vzz_1e21_V_per_m2": 8.52, "asymmetry": 0.78, "isotope": "115In", "quadrupole_coupling_size_MHz": 159, "highest_NQR_line_MHz": 25.1}, "In2": {"Vzz_1e21_V_per_m2": 12.0, "asymmetry": 0.01, "isotope": "115In", "quadrupole_coupling_size_MHz": 224, "highest_NQR_line_MHz": 37.3}, "In3": {"Vzz_1e21_V_per_m2": -28.7, "asymmetry": 0.11, "isotope": "115In", "quadrupole_coupling_size_MHz": 536, "highest_NQR_line_MHz": 89.2}}}, "ground_state": {"method": "r²SCAN", "program": "dft", "energy_above_hull_meV_per_atom": 35, "magnetic_order": "none"}, "notes_on_the_results": {"notes": ["At Ir, a coarser mesh of k-points changes the gradient by 6%.", "By Löwdin's projections in the DFT code, Ir's d orbitals hold 8.25 electrons, and dxy + dx²−y² − (dxz + dyz)/2 − dz² is +0.03, with z along the axis of Vzz. These counts move charge from anions to cations, so they compare only between sites with like neighbours, and to about 0.03 electron. A positive imbalance makes Vzz more positive, but uneven p orbitals, which aren't counted, often outweigh it.", "The gradient at Ir is less sure than the known error says.", "At Ca, In1, In2 and In3, a coarser mesh of k-points may change the gradient by up to a quarter, or by 0.04 × 10²¹ V/m² where it is small."]}, "run_times": {"this_property": ["r²SCAN single point with electric field gradients (20 atoms, 400 k-points): 4.1 min on 4 vCPUs (Intel Xeon).", "r²SCAN single point with electric field gradients on a coarser k-mesh as a check (20 atoms, 192 k-points): 61 s on 4 vCPUs (Intel Xeon).", "r²SCAN single point (20 atoms, 192 k-points): 59 s on 16 vCPUs (Intel Xeon).", "Together these used 36 vCPU-minutes."]}}